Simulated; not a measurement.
{"formula": "Y5Mg13Cu5", "space_group": "Cmcm", "property": "surface energy and work function", "of": {"face": "(0 2 1)", "terminations": ["Mg, with MgCu at 0.27 Å beneath it as cut", "Mg, with Mg at 0.15 Å and YMg2Cu at 0.81 Å beneath it as cut"]}, "method": {"name": "r²SCAN on a slab", "program": "dft", "known_error": "In our r²SCAN tests, work functions were 0.2 eV too low on average and up to 0.7 (37 faces of 16 crystals), and five elements' mean surface energies within 21% of measurement; compounds' are untested."}, "notes": ["The surface stress is rough: in our test on one face of a metal, it went from 0.8 to 1.9 N/m with the mesh and the thickness.", "The cut breaks 17.0 Y–Mg (3.23 to 3.73 Å), 16.1 Mg–Mg (2.98 to 3.40 Å), 4.5 Y–Cu (2.98 to 3.02 Å) and 3.6 Mg–Cu (2.82 to 2.87 Å) bonds per nm², for the two new faces together.", "The slab's two sides differ, so its energy and stress are their means, and any pair of numbers is in the order of the terminations.", "The slab is bare and stoichiometric. A learned potential (PET-OMat) chose its cut and starting positions, from which r²SCAN relaxed it, with its middle held. A reconstruction may have been missed, and no other thickness was tried."], "values": {"mean_surface_energy_J_per_m2": 1.06, "work_function_eV": [3.35, 3.28], "mean_tensile_surface_stress_averaged_over_directions_N_per_m": 0.6, "outer_atoms_move_out_from_slab_middle_A": [{"Mg": -0.11}, {"Mg": -0.19}]}, "structure": {"cell": {"a": 4.07, "b": 19.167, "c": 25.705}, "sites": [["Y", "4c", 0, 0.445, 0.25], ["Y", "8f", 0, 0.3252, 0.6436], ["Y", "8f", 0, 0.485, 0.1064], ["Mg", "4a", 0, 0, 0], ["Mg", "4c", 0, 0.1931, 0.25], ["Mg", "4c", 0, 0.8064, 0.25], ["Mg", "8f", 0, 0.0542, 0.1893], ["Mg", "8f", 0, 0.1497, 0.5712], ["Mg", "8f", 0, 0.2326, 0.0456], ["Mg", "8f", 0, 0.3154, 0.1576], ["Mg", "8f", 0, 0.3832, 0.5171], ["Cu", "4c", 0, 0.6005, 0.25], ["Cu", "8f", 0, 0.0927, 0.6706], ["Cu", "8f", 0, 0.0958, 0.0856]], "relaxed_in": "r²SCAN", "starting_structure": "a calculated one from the Materials Project", "slab": {"atoms": 92, "thickness_A": 18.0, "surface_cell": {"a": 4.07, "b": 27.51, "gamma": 85.8}}}, "ground_state": {"method": "r²SCAN", "program": "dft", "energy_above_hull_meV_per_atom": 0, "magnetic_order": "none"}, "notes_on_the_results": {"notes": ["Another cut of this face gives 1.04 J/m², as the mean of its two sides."]}, "run_times": {"this_property": ["The learned potential PET-OMat, first guess at the structure, which DFT may not use (46 atoms): 8 s on 4 vCPUs (Intel Xeon).", "The learned potential PET-OMat, screening and relaxations of candidate slabs, 4 runs: from 39 s (at most 112 atoms, 1 face) to 3.0 min (at most 164 atoms, 7 faces) on 16 vCPUs, summing to 7.9 min.", "r²SCAN relaxation in a fixed cell, 5 runs (cell with vacuum): from 1.7 min (46 atoms, 36 k-points, 4 steps) to 7.1 min (92 atoms, 18 k-points, 5 steps) on 16 vCPUs (AMD EPYC), summing to 18 min.", "r²SCAN single point, 9 runs: from 86 s (46 atoms, 252 k-points) to 4.5 min (92 atoms, 28 k-points, cell with vacuum) on 16 vCPUs, summing to 24 min.", "Together these used 13 vCPU-hours.", "These runs were for 5 cuts of its faces together."]}}